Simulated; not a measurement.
{"formula": "BaPdCr2O8", "space_group": "P-3", "property": "band gap", "method": {"name": "HSE06, without phonons or spin–orbit coupling", "program": "dft", "known_error": "In our one test on a magnet of a 4d or 5d metal HSE06's gap was about 2 eV wider than the measured one, and in 44 magnetic insulators of 3d metals it missed by 0.7 eV on average."}, "notes": ["The least direct gap is taken within one spin.", "HSE06's band edges were sought on its k-mesh, at points where the ground state's bands lie at or near their edges, and where its own levels pointed to a narrower gap. So a place that symmetry doesn't fix is usually taken from those bands, and is only rough.", "Coordinates of k are in the reciprocal axes of the conventional cell.", "The remaining notes are on the crystal's structure and ground state.", "r²SCAN can choose the wrong magnetic order, or give one to a crystal that really has none."], "caution": "The crystal's structure or ground state is in some doubt; see the notes after the results.", "structure": {"cell": {"a": 5.247, "c": 7.489}, "sites": [["Ba", "1a", 0, 0, 0], ["Pd", "1b", 0, 0, 0.5], ["Cr", "2d", "1/3", "2/3", 0.2526], ["O", "2d", "1/3", "2/3", 0.0343], ["O", "6g", 0.0697, 0.3399, 0.3181]], "relaxed_in": "r²SCAN", "starting_structure": "a calculated one from the Alexandria database"}, "values": {"band_gap_eV": 2.31, "gap_type": "between opposite spins", "valence_top_at": "L", "conduction_bottom_at": "near k = (0.35, −0.14, 0.26)", "least_direct_gap_eV": 2.77, "least_direct_gap_at": "L"}, "ground_state": {"method": "r²SCAN", "program": "dft", "energy_above_hull_meV_per_atom": 40, "band_gap_eV": 1.08, "magnetic_order": "ferromagnetic", "kind_of_order_is_decided_in_this_method": false}, "notes_on_the_results": {"notes": ["The valence top is in the majority spin, and the conduction bottom in the other.", "The remaining notes are on the crystal's structure and ground state.", "The magnetic order is undecided, since the lowest states are too close to rank with confidence.", "The gap depends on the order: in r²SCAN and on the same k-points, another state, with opposed spins and no net moment, has a gap that is 0.06 eV wider."]}, "run_times": {"this_property": ["HSE06 single point with band energies (12 atoms, 48 k-points, bands at 4 k-points, spin-polarised): 26 s on 16 vCPUs (AMD EPYC)."]}}